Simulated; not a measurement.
{"formula": "Mg2In5", "space_group": "I4/mmm", "property": "orbital make-up of the electronic states", "method": {"name": "r²SCAN, with Löwdin's projections of the states", "program": "our DFT code", "known_error": "In our tests on 61 crystals, our DFT code and VASP agreed within 0.05 eV on a centre and 1 point on a share nine times in ten, but another choice of orbitals often changes a share by 10 to 60% of itself, and typically moves a centre by 0.1 eV, or by 0.3 for an early metal's d and 0.7 for a metal's p."}, "notes": ["Our DFT code projects the states on free atoms' orbitals, made orthogonal by Löwdin's method, and our own script averages over energy, so counts and shares are approximate.", "A shell's centre is the mean energy of the middle 80% of its filled states, over all its element's atoms, and its marks are the means around their 10% and 90% points. Its count includes its share of the bonds, so a formally empty shell has one too.", "Energies are from the Fermi level, and states are counted down to −17 eV. A shell may have gaps between its marks, so its centre is a mean and needn't be a level. Weight in a distant band can pull a mark far out, and the centre too.", "Densities of states are of both spins, and are converged to about 5%, except beside narrow peaks and in dips. Those at the Fermi level are averaged over about 0.1 eV, so beside a steep edge they take in its tail.", "The rest of the states lies in shells that aren't named, such as most elements' outer s, or in no orbital, as between the atoms. Most metals' empty p shells aren't projected on, so their neighbours' counts and shares take in part of that weight.", "These states are calculated without spin–orbit coupling, which would split In 5p."], "caution": "The crystal's structure or ground state is in some doubt; see the notes after the results.", "values": {"filled_shells": {"In 5s": {"electrons_per_atom": 1.2, "centre_eV": -5.77, "lower_mark_eV": -8.6, "upper_mark_eV": -1.9}, "In 5p": {"electrons_per_atom": 2.4, "centre_eV": -3.05, "lower_mark_eV": -7.1, "upper_mark_eV": -0.6}}, "states_at_the_fermi_level_per_eV_per_atom": 0.29, "mean_states_per_eV_per_atom_in_ranges_from_the_fermi_level": {"−1.5 to 0 eV": 0.38, "−0.3 to 0 eV": 0.32, "0 to 0.3 eV": 0.25, "0 to 1.5 eV": 0.36}, "shares_at_the_fermi_level_percent": {"In 5p": 72, "In 5s": 15, "the rest": 13}, "states_at_the_fermi_level_per_eV_per_atom_of_its_element": {"In 5s": 0.06, "In 5p": 0.29}}, "structure": {"cell": {"a": 9.481, "c": 7.889}, "sites": [["Mg", "8h", 0.2037, 0.2037, 0], ["In", "4e", 0, 0, 0.1906], ["In", "16n", 0, 0.2929, 0.316]], "relaxed_in": "r²SCAN", "starting_structure": "a calculated one from the Alexandria database"}, "ground_state": {"method": "r²SCAN", "program": "our DFT code", "energy_above_hull_meV_per_atom": 11, "magnetic_order": "none"}, "notes_on_the_results": {"notes": ["Within 1.5 eV of the Fermi level the density of states, per eV and atom and averaged over about 0.1 eV, is highest (0.50) at −1.45 eV. Within 1.5 eV of the Fermi level it is lowest (0.24) at +0.10 eV.", "The remaining notes are on the crystal's structure and ground state.", "The crystal lies 11 meV per atom above another structure of this formula, one built by analogy with a form of Ti₂In₅, in space group P4/mbm."]}, "run_times": {"this_property": ["Our DFT code, r²SCAN single point with density of states (14 atoms, 6×6×6 k-mesh, 11×11×11 k-mesh for the density of states): 57 s on 16 vCPUs (Intel Xeon)."]}}